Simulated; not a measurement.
{"formula": "Sc2CuAuSn2", "space_group": "Pm", "property": "orbital make-up of the electronic states", "method": {"name": "r²SCAN, with Löwdin's projections of the states", "program": "our DFT code", "known_error": "In our tests on 61 crystals, our DFT code and VASP agreed within 0.05 eV on a centre and 1 point on a share nine times in ten, but another choice of orbitals often changes a share by 10 to 60% of itself, and typically moves a centre by 0.1 eV, or by 0.3 for an early metal's d and 0.7 for a metal's p."}, "notes": ["Our DFT code projects the states on free atoms' orbitals, made orthogonal by Löwdin's method, and our own script averages over energy, so counts and shares are approximate.", "A shell's centre is the mean energy of the middle 80% of its filled states, over all its element's atoms, and its marks are the means around their 10% and 90% points. Its count includes its share of the bonds, so a formally empty shell has one too.", "Energies are from the Fermi level, and states are counted down to −12 eV, or −17 for Sc 3d, Sn 5s and Sn 5p. A shell may have gaps between its marks, so its centre is a mean and needn't be a level. Weight in a distant band can pull a mark far out, and the centre too.", "Densities of states are of both spins, and are converged to about 5%, except beside narrow peaks and in dips. Those at the Fermi level are averaged over about 0.1 eV, so beside a steep edge they take in its tail.", "The rest of the states lies in shells that aren't named, such as most elements' outer s, or in no orbital, as between the atoms. Most metals' empty p shells aren't projected on, so their neighbours' counts and shares take in part of that weight.", "The d shell of Sc is wide enough to take in part of the neighbours' states, so its weight in the filled states and at the Fermi level can be too high.", "These states are calculated without spin–orbit coupling, which would split Au 5d and Sn 5p."], "structure": {"cell": {"a": 7.773, "b": 4.477, "c": 14.86, "beta": 99.83}, "sites": [["Sc", "1a", 0, 0, 0], ["Sc", "1a", 0.2444, 0, 0.751], ["Sc", "1a", 0.493, 0, 0.5018], ["Sc", "1a", 0.7466, 0, 0.2443], ["Sc", "1b", 0.002, 0.5, 0.5025], ["Sc", "1b", 0.2451, 0.5, 0.2441], ["Sc", "1b", 0.4997, 0.5, 0.0022], ["Sc", "1b", 0.7552, 0.5, 0.7541], ["Cu", "1a", 0.1847, 0, 0.5646], ["Cu", "1a", 0.6868, 0, 0.0608], ["Cu", "1a", 0.9384, 0, 0.8148], ["Cu", "1b", 0.1852, 0.5, 0.0603], ["Au", "1a", 0.4332, 0, 0.3102], ["Au", "1b", 0.4364, 0.5, 0.814], ["Au", "1b", 0.6859, 0.5, 0.565], ["Au", "1b", 0.9356, 0.5, 0.3108], ["Sn", "1a", 0.1238, 0, 0.3808], ["Sn", "1a", 0.3709, 0, 0.1176], ["Sn", "1a", 0.6355, 0, 0.8791], ["Sn", "1a", 0.884, 0, 0.6309], ["Sn", "1b", 0.1162, 0.5, 0.8778], ["Sn", "1b", 0.3624, 0.5, 0.6236], ["Sn", "1b", 0.6228, 0.5, 0.375], ["Sn", "1b", 0.8719, 0.5, 0.118]], "relaxed_in": "r²SCAN", "starting_structure": "a calculated one from the Open Quantum Materials Database"}, "values": {"filled_shells": {"Sc 3d": {"electrons_per_atom": 1.9, "centre_eV": -2.26, "lower_mark_eV": -6.2, "upper_mark_eV": -0.6}, "Cu 3d": {"electrons_per_atom": 9.7, "centre_eV": -3.84, "lower_mark_eV": -4.2, "upper_mark_eV": -3.3}, "Au 5d": {"electrons_per_atom": 9.5, "centre_eV": -5.74, "lower_mark_eV": -6.4, "upper_mark_eV": -4.8}, "Sn 5s": {"electrons_per_atom": 1.5, "centre_eV": -7.85, "lower_mark_eV": -9.3, "upper_mark_eV": -3.6}, "Sn 5p": {"electrons_per_atom": 3.4, "centre_eV": -2.75, "lower_mark_eV": -5.9, "upper_mark_eV": -1.0}}, "states_at_the_fermi_level_per_eV_per_atom": 0.098, "mean_states_per_eV_per_atom_in_ranges_from_the_fermi_level": {"−1.5 to 0 eV": 0.48, "−0.3 to 0 eV": 0.12, "0 to 0.3 eV": 0.093, "0 to 1.5 eV": 0.39}, "shares_at_the_fermi_level_percent": {"Sc 3d": 70, "Sn 5p": 17, "Cu 3d": 2, "Au 5d": 2, "the rest": 9}, "states_at_the_fermi_level_per_eV_per_atom_of_its_element": {"Sc 3d": 0.21, "Cu 3d": 0.013, "Au 5d": 0.01, "Sn 5s": 0.001, "Sn 5p": 0.049}}, "ground_state": {"method": "r²SCAN", "program": "our DFT code", "energy_above_hull_meV_per_atom": 11, "magnetic_order": "none"}, "notes_on_the_results": {"notes": ["Within 1.5 eV of the Fermi level the density of states, per eV and atom and averaged over about 0.1 eV, is highest (1.07) at the upper end of that range. Within 1.5 eV of the Fermi level it is lowest (0.080) at +0.05 eV."]}, "run_times": {"this_property": ["Our DFT code, r²SCAN single point with density of states (24 atoms, 120 k-points, 675-point k-mesh for the density of states): 8.3 min on 16 vCPUs (Intel Xeon)."]}}